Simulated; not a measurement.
{"material": "amorphous Tm₀.₈Y₀.₂O₁.₅ on monolayer WS₂", "family": "amorphous insulators on monolayer channels", "design": {"channel": "WS2", "host": "Tm", "guest": "Y", "share": 0.2, "nitrogen": 0}, "what": "one periodic stack of amorphous Tm₀.₈Y₀.₂O₁.₅ and monolayer WS₂, with two interfaces", "formula": "Tm35W12Y9H8O70S24", "method": "A stack is periodic, with one perfect trigonal prismatic sheet of 12 formula units between the two faces of a film of the insulator. The film was melted and quenched alone by the learned potential PET-MAD, with every mass set to 25 u, and four hydrogens on each face, which extra anions balance (two H₂O in an oxide). Restraints kept it within 21 Å, the anions apart, and each hydrogen on an anion near its face. That potential, with D3's dispersion, laid the sheet on the film and set the stack's height. Then r²SCAN+rVV10 relaxed its atoms for up to about eight steps at Γ, and r²SCAN at one other k-point lined up the sheet and the film's middle by the potentials at their atoms. The insulator's edges are medians over 6 cells of the glass alone, which PET-MAD quenched and r²SCAN relaxed. They are from PBE0 with 1/ε∞ of exact exchange, in one snapshot of PET-MAD's zero-point and 300 K vibrations. The sheet is cut from the 2H crystal, as r²SCAN+rVV10 relaxes that. Its edges are the free sheet's in HSE06, each moved as spin–orbit coupling moves r²SCAN's. The code is our DFT code, but for the crystal, the spin–orbit shifts and the glass's ε∞, which are VASP's.", "check_against_measurements": {"summary": "This method failed its check, against 20 barriers for holes by photoemission on MoS₂ and WS₂ of one or more layers. A change of insulator was 1.31 eV off (root mean square), where 0.5 was allowed and predicting no change gives 1.28. The values were 1.0 eV off, and the worst, one each of TiO₂ and ZnO, 2.5 eV. Three changes of channel on silica were 0.95 eV off, against 0.57. Six conduction edges by internal photoemission were from 0.4 eV too low to 1.4 eV too high. These figures are from before hydrogen was tethered to the anions in the melt. The channel's gap, which the barrier for electrons subtracts, is unchecked, as are the density, the permittivity and the bonds.", "properties": {}}, "known_limit": "Where our DFT code holds a lanthanide's 4f shell in the core, it uses pslibrary's PAW files with an added f projector. That projector was set by agreement with VASP, so a repeat in VASP isn't wholly independent.", "caveats": ["The barriers rest on the dipoles of the film's faces, which the potential and the assumed amount of hydrogen set, and the standard errors leave that out. The potential feels no long-range field, and nothing keeps a film unpolarised. So a stack's barriers are for the film's middle, between faces whose own can differ by 2 eV. An insulator that is grown on a sheet may meet it quite differently, and its screening of the sheet's gap isn't included.", "A stack has a gap if r²SCAN gives it over 0.3 eV at its one k-point. The others are averaged in, and the mean is unsound if they are the majority.", "The learned potential treated Tm as Lu. DFT has Tm with its 4f shell in the core, so the edges leave out any 4f levels.", "By our own rule, a cell is partly crystallised if its cations' strongest Bragg peak is over half a perfect crystal's. Glassy ones have 0.15 to 0.4 of it, and some lie between.", "The hybrid's gaps of these glasses can miss those of real films by about 2 eV either way. Silica's is 9.9 eV against a measured 8.9 (Afanas'ev and Stesmans, 2000).", "The quick quench leaves defects in some films, such as molecules of water, or silicon with under four anions."], "this_stack": {"electron_barrier_ev": 2.489, "hole_barrier_ev": 1.12, "r2scan_gap_at_one_k_point_ev": 2.054}, "mean_of_all_stacks": {"electron_barrier_ev": 3.063, "hole_barrier_ev": 0.546, "percent_with_a_gap": 100.0}, "partly_crystallised": false, "strongest_bragg_peak_of_the_cations": 0.305, "closest_pair_across_without_hydrogen": {"atoms": "S–O", "angstrom": 2.64}, "hydrogens_on_no_anion": 0, "oxygens_with_two_or_more_hydrogens": 1, "quench_ps": 14.4, "structure_from_learned_potential": {"lattice_angstrom": [[10.97, 0.0, 0.0], [-5.485, 9.5, 0.0], [0.0, 0.0, 26.622]], "sites_fractional": [["W", 0.1638, 0.6625, 0.0495], ["S", 0.8308, 0.3286, 0.991], ["S", 0.8296, 0.3287, 0.1081], ["W", 0.3303, 0.9961, 0.0485], ["S", 0.9969, 0.6624, 0.9907], ["S", 0.9971, 0.6625, 0.108], ["W", 0.1631, 0.1628, 0.0484], ["S", 0.8279, 0.8258, 0.993], ["S", 0.8314, 0.8292, 0.1092], ["W", 0.3303, 0.4963, 0.0497], ["S", 0.9944, 0.1613, 0.9914], ["S", 0.9985, 0.1628, 0.1081], ["W", 0.4971, 0.8306, 0.0501], ["S", 0.1637, 0.4954, 0.9913], ["S", 0.1644, 0.4967, 0.1084], ["W", 0.4979, 0.329, 0.0485], ["S", 0.1613, 0.9951, 0.9899], ["S", 0.1643, 0.9972, 0.1071], ["W", 0.6635, 0.6607, 0.0511], ["S", 0.3314, 0.3313, 0.9899], ["S", 0.3305, 0.328, 0.1068], ["W", 0.8299, 0.9951, 0.0502], ["S", 0.4992, 0.6641, 0.9928], ["S", 0.4964, 0.6634, 0.1087], ["W", 0.6632, 0.1619, 0.0494], ["S", 0.3307, 0.8283, 0.9905], ["S", 0.3293, 0.8304, 0.1079], ["W", 0.8301, 0.4954, 0.0493], ["S", 0.498, 0.1624, 0.99], ["S", 0.4961, 0.1624, 0.1073], ["W", 0.9967, 0.8282, 0.0496], ["S", 0.6644, 0.4972, 0.9906], ["S", 0.6626, 0.4932, 0.1084], ["W", 0.9974, 0.3293, 0.0498], ["S", 0.6648, 0.9954, 0.9912], ["S", 0.6639, 0.9969, 0.1086], ["O", 0.853, 0.8901, 0.7086], ["Tm", 0.7129, 0.8016, 0.8681], ["Tm", 0.6716, 0.4074, 0.8238], ["Y", 0.0283, 0.0828, 0.8648], ["O", 0.9113, 0.9068, 0.5314], ["O", 0.7373, 0.5517, 0.4406], ["O", 0.7384, 0.6257, 0.8417], ["Tm", 0.0826, 0.7155, 0.8288], ["O", 0.9297, 0.9768, 0.4089], ["O", 0.2487, 0.7349, 0.7877], ["O", 0.8731, 0.9154, 0.8107], ["Y", 0.8062, 0.0487, 0.5478], ["Y", 0.785, 0.2187, 0.318], ["O", 0.5274, 0.2871, 0.6557], ["O", 0.8974, 0.0943, 0.3125], ["Tm", 0.6843, 0.0973, 0.8171], ["Tm", 0.5232, 0.9987, 0.4328], ["O", 0.7809, 0.9233, 0.6148], ["O", 0.7194, 0.4988, 0.7435], ["O", 0.2198, 0.1118, 0.3326], ["Tm", 0.4937, 0.7093, 0.4808], ["O", 0.4497, 0.3117, 0.8441], ["O", 0.8599, 0.9556, 0.9113], ["O", 0.3949, 0.3075, 0.7393], ["O", 0.9189, 0.4877, 0.8133], ["Tm", 0.6422, 0.8401, 0.6854], ["O", 0.4575, 0.8476, 0.7168], ["Tm", 0.98, 0.9659, 0.6433], ["O", 0.3861, 0.4144, 0.5444], ["O", 0.1426, 0.5954, 0.879], ["Tm", 0.694, 0.2972, 0.6099], ["Tm", 0.176, 0.0462, 0.4109], ["Tm", 0.2377, 0.3339, 0.4823], ["O", 0.0305, 0.3589, 0.7439], ["O", 0.1446, 0.1609, 0.7866], ["O", 0.0533, 0.6085, 0.4032], ["O", 0.8023, 0.327, 0.677], ["Tm", 0.7575, 0.7005, 0.5864], ["O", 0.8642, 0.2555, 0.5837], ["O", 0.2546, 0.8745, 0.5331], ["O", 0.2897, 0.8213, 0.6327], ["Tm", 0.2323, 0.7969, 0.7112], ["O", 0.0048, 0.2015, 0.5024], ["Y", 0.4558, 0.2011, 0.3338], ["Tm", 0.4331, 0.9054, 0.5739], ["O", 0.6973, 0.0525, 0.3841], ["O", 0.4215, 0.4994, 0.211], ["O", 0.7006, 0.475, 0.5696], ["Y", 0.8141, 0.7283, 0.7652], ["O", 0.5642, 0.1784, 0.7795], ["Tm", 0.0563, 0.3985, 0.8296], ["O", 0.9544, 0.3385, 0.3726], ["O", 0.2513, 0.1491, 0.4803], ["O", 0.1791, 0.0739, 0.6041], ["O", 0.6583, 0.6746, 0.5158], ["O", 0.0155, 0.7304, 0.7531], ["O", 0.5667, 0.1215, 0.2816], ["O", 0.9589, 0.7672, 0.6197], ["Tm", 0.9174, 0.1752, 0.4272], ["Y", 0.0939, 0.6758, 0.6], ["Tm", 0.3109, 0.1888, 0.664], ["O", 0.1422, 0.2663, 0.4037], ["O", 0.6073, 0.7048, 0.3214], ["Y", 0.5892, 0.5566, 0.3847], ["O", 0.3174, 0.0286, 0.7144], ["Tm", 0.2237, 0.3477, 0.7401], ["Tm", 0.3541, 0.423, 0.8678], ["O", 0.4562, 0.4, 0.3282], ["Tm", 0.3628, 0.535, 0.5996], ["O", 0.4804, 0.643, 0.8814], ["O", 0.9033, 0.1766, 0.8253], ["Tm", 0.3415, 0.1411, 0.7897], ["O", 0.6929, 0.2525, 0.8718], ["O", 0.4261, 0.7173, 0.5554], ["Tm", 0.5503, 0.4813, 0.6965], ["O", 0.3963, 0.0769, 0.403], ["Tm", 0.1627, 0.7239, 0.4697], ["O", 0.3752, 0.7803, 0.4341], ["Tm", 0.4304, 0.5403, 0.2832], ["Tm", 0.5575, 0.0953, 0.7032], ["Tm", 0.8426, 0.4409, 0.4133], ["O", 0.6868, 0.3309, 0.3567], ["Tm", 0.1405, 0.9857, 0.5312], ["Tm", 0.9143, 0.4938, 0.7323], ["Tm", 0.5784, 0.4616, 0.5062], ["O", 0.6622, 0.7685, 0.4215], ["O", 0.2907, 0.4901, 0.8019], ["O", 0.5815, 0.0717, 0.6203], ["Y", 0.0075, 0.3428, 0.6539], ["O", 0.5861, 0.6416, 0.6381], ["O", 0.6075, 0.9641, 0.503], ["O", 0.1804, 0.4998, 0.472], ["O", 0.439, 0.4933, 0.4452], ["O", 0.9755, 0.3851, 0.2638], ["O", 0.0089, 0.5962, 0.5235], ["O", 0.7207, 0.0526, 0.7342], ["O", 0.063, 0.1703, 0.6832], ["O", 0.074, 0.5794, 0.6761], ["O", 0.3238, 0.4084, 0.6664], ["O", 0.827, 0.2928, 0.467], ["O", 0.5815, 0.6737, 0.7425], ["O", 0.0735, 0.858, 0.4559], ["Tm", 0.8478, 0.7922, 0.4619], ["Tm", 0.7534, 0.9047, 0.3558], ["Tm", 0.997, 0.3974, 0.524], ["O", 0.5856, 0.8843, 0.8339], ["O", 0.1796, 0.9568, 0.8507], ["Tm", 0.9264, 0.0843, 0.753], ["Y", 0.1736, 0.5093, 0.3891], ["O", 0.141, 0.4759, 0.591], ["O", 0.1442, 0.309, 0.8842], ["O", 0.2199, 0.4571, 0.3112], ["Tm", 0.436, 0.7232, 0.7875], ["Tm", 0.1186, 0.2276, 0.3254], ["H", 0.4161, 0.477, 0.1763], ["H", 0.9861, 0.3928, 0.2279], ["H", 0.0729, 0.4281, 0.2786], ["H", 0.5271, 0.057, 0.254], ["H", 0.4369, 0.6904, 0.8975], ["H", 0.1301, 0.5776, 0.9145], ["H", 0.7363, 0.2721, 0.9044], ["H", 0.2323, 0.9706, 0.8814]]}, "structure_after_r2scan": {"lattice_angstrom": [[10.97, 0.0, 0.0], [-5.485, 9.5, 0.0], [0.0, 0.0, 26.622]], "sites_fractional": [["W", 0.1152, 0.6002, 0.0558], ["S", 0.7829, 0.267, 0.9973], ["S", 0.7811, 0.267, 0.115], ["W", 0.2818, 0.9338, 0.0553], ["S", 0.9484, 0.5996, 0.9965], ["S", 0.9485, 0.6009, 0.1144], ["W", 0.1135, 0.0997, 0.0551], ["S", 0.7795, 0.7658, 0.9969], ["S", 0.7827, 0.7672, 0.115], ["W", 0.2812, 0.4334, 0.0566], ["S", 0.9472, 0.1016, 0.9972], ["S", 0.9488, 0.0997, 0.1151], ["W", 0.449, 0.7671, 0.0559], ["S", 0.1151, 0.4329, 0.9973], ["S", 0.1154, 0.4346, 0.1156], ["W", 0.4493, 0.2667, 0.0555], ["S", 0.1143, 0.9336, 0.996], ["S", 0.1146, 0.9334, 0.1139], ["W", 0.6152, 0.5998, 0.0567], ["S", 0.2825, 0.2679, 0.9968], ["S", 0.2807, 0.2645, 0.1139], ["W", 0.7823, 0.9336, 0.0557], ["S", 0.4477, 0.5984, 0.9983], ["S", 0.4485, 0.6014, 0.1153], ["W", 0.6151, 0.0997, 0.0556], ["S", 0.2825, 0.7667, 0.9967], ["S", 0.282, 0.7678, 0.1145], ["W", 0.7817, 0.4338, 0.0558], ["S", 0.4491, 0.1004, 0.9964], ["S", 0.4482, 0.0996, 0.1144], ["W", 0.9476, 0.7667, 0.0551], ["S", 0.6154, 0.4345, 0.9967], ["S", 0.6152, 0.4326, 0.1151], ["W", 0.9492, 0.2673, 0.0567], ["S", 0.6159, 0.933, 0.9965], ["S", 0.6154, 0.9337, 0.1147], ["O", 0.8652, 0.9125, 0.7069], ["Tm", 0.7338, 0.8165, 0.8686], ["Tm", 0.6868, 0.4246, 0.821], ["Y", 0.046, 0.101, 0.8637], ["O", 0.9248, 0.925, 0.5303], ["O", 0.7521, 0.5734, 0.4379], ["O", 0.7528, 0.6438, 0.8387], ["Tm", 0.0916, 0.7338, 0.827], ["O", 0.9438, 0.9941, 0.4055], ["O", 0.2636, 0.7597, 0.7877], ["O", 0.8874, 0.9354, 0.8099], ["Y", 0.82, 0.0669, 0.5448], ["Y", 0.8001, 0.2393, 0.3153], ["O", 0.5413, 0.3055, 0.6549], ["O", 0.9168, 0.1188, 0.3105], ["Tm", 0.6951, 0.1123, 0.817], ["Tm", 0.5386, 0.0189, 0.429], ["O", 0.7923, 0.9431, 0.6127], ["O", 0.7335, 0.5188, 0.7416], ["O", 0.2329, 0.1282, 0.3281], ["Tm", 0.5056, 0.7274, 0.4777], ["O", 0.4655, 0.3297, 0.8437], ["O", 0.8954, 0.9519, 0.9143], ["O", 0.4096, 0.3298, 0.7386], ["O", 0.9321, 0.5058, 0.8117], ["Tm", 0.6544, 0.8613, 0.6829], ["O", 0.4701, 0.8695, 0.7157], ["Tm", 0.9924, 0.9855, 0.6409], ["O", 0.3993, 0.4361, 0.5406], ["O", 0.127, 0.6005, 0.882], ["Tm", 0.7066, 0.3151, 0.6077], ["Tm", 0.1881, 0.0651, 0.407], ["Tm", 0.253, 0.3539, 0.478], ["O", 0.0391, 0.3729, 0.7444], ["O", 0.1609, 0.1884, 0.7872], ["O", 0.0686, 0.6317, 0.4], ["O", 0.8158, 0.3433, 0.6748], ["Tm", 0.7689, 0.7204, 0.584], ["O", 0.8783, 0.2733, 0.5813], ["O", 0.2718, 0.8982, 0.5298], ["O", 0.3011, 0.8394, 0.6307], ["Tm", 0.2449, 0.818, 0.7096], ["O", 0.0202, 0.2209, 0.4986], ["Y", 0.468, 0.2204, 0.3295], ["Tm", 0.4467, 0.9247, 0.5719], ["O", 0.7129, 0.0717, 0.3796], ["O", 0.402, 0.4363, 0.2154], ["O", 0.7108, 0.4954, 0.5679], ["Y", 0.8269, 0.749, 0.7625], ["O", 0.5785, 0.2, 0.7793], ["Tm", 0.0656, 0.4137, 0.83], ["O", 0.9697, 0.361, 0.3696], ["O", 0.2694, 0.1699, 0.4764], ["O", 0.1927, 0.0933, 0.602], ["O", 0.6716, 0.6948, 0.5127], ["O", 0.0281, 0.7482, 0.7513], ["O", 0.5836, 0.1461, 0.277], ["O", 0.9697, 0.7842, 0.6187], ["Tm", 0.9329, 0.1938, 0.4229], ["Y", 0.1049, 0.6926, 0.5987], ["Tm", 0.3225, 0.2075, 0.6628], ["O", 0.1581, 0.2844, 0.3993], ["O", 0.6266, 0.7196, 0.3162], ["Y", 0.6036, 0.5756, 0.3818], ["O", 0.3322, 0.0504, 0.7137], ["Tm", 0.2401, 0.3736, 0.7393], ["Tm", 0.3724, 0.4456, 0.8652], ["O", 0.4621, 0.4176, 0.3274], ["Tm", 0.3755, 0.5535, 0.597], ["O", 0.5061, 0.6589, 0.8897], ["O", 0.9144, 0.1913, 0.8278], ["Tm", 0.3551, 0.1616, 0.7887], ["O", 0.7114, 0.2747, 0.8715], ["O", 0.4367, 0.7354, 0.5523], ["Tm", 0.564, 0.5011, 0.6943], ["O", 0.4104, 0.096, 0.3981], ["Tm", 0.1781, 0.7444, 0.4676], ["O", 0.389, 0.8003, 0.4299], ["Tm", 0.4451, 0.5534, 0.2782], ["Tm", 0.5724, 0.1179, 0.7024], ["Tm", 0.8578, 0.4612, 0.4106], ["O", 0.6992, 0.3509, 0.354], ["Tm", 0.1557, 0.0078, 0.5283], ["Tm", 0.9277, 0.5095, 0.7304], ["Tm", 0.5917, 0.4807, 0.5033], ["O", 0.6752, 0.7886, 0.4173], ["O", 0.3046, 0.5169, 0.8026], ["O", 0.5957, 0.0893, 0.6196], ["Y", 0.0217, 0.3592, 0.6514], ["O", 0.597, 0.6629, 0.636], ["O", 0.621, 0.9826, 0.4999], ["O", 0.1943, 0.5207, 0.4685], ["O", 0.4539, 0.5149, 0.442], ["O", 0.992, 0.4073, 0.2618], ["O", 0.0235, 0.6158, 0.5215], ["O", 0.7322, 0.0721, 0.7358], ["O", 0.0799, 0.1905, 0.6825], ["O", 0.0893, 0.5965, 0.6747], ["O", 0.3371, 0.4288, 0.6648], ["O", 0.8398, 0.3101, 0.4636], ["O", 0.5949, 0.6947, 0.7404], ["O", 0.0865, 0.8779, 0.4538], ["Tm", 0.861, 0.8108, 0.4594], ["Tm", 0.7706, 0.9225, 0.3516], ["Tm", 0.011, 0.416, 0.5212], ["O", 0.5983, 0.8983, 0.8363], ["O", 0.1929, 0.9798, 0.8486], ["Tm", 0.9409, 0.1065, 0.7523], ["Y", 0.1901, 0.5346, 0.3857], ["O", 0.1523, 0.4936, 0.5889], ["O", 0.1633, 0.3272, 0.8851], ["O", 0.2396, 0.4861, 0.3079], ["Tm", 0.4518, 0.7475, 0.7852], ["Tm", 0.1402, 0.2522, 0.3201], ["H", 0.3915, 0.3798, 0.1867], ["H", 0.0027, 0.4172, 0.2258], ["H", 0.0904, 0.4535, 0.2765], ["H", 0.5464, 0.0858, 0.2482], ["H", 0.4718, 0.7198, 0.9007], ["H", 0.1847, 0.621, 0.9117], ["H", 0.7788, 0.3067, 0.8983], ["H", 0.2456, 0.9933, 0.8792]]}, "definitions": "The barrier for holes is the channel's valence edge less the insulator's, and that for electrons is the insulator's conduction edge less the channel's. By our own rule, the glass's valence edge passes over one filled level for every 20 anions, which in oxides usually puts it 0.2 to 0.7 eV under the highest, and with nitrogen can put it further. Its conduction edge passes over up to as many empty levels that are spread over fewer than ten atoms.", "run_times": ["r²SCAN and HSE06 on the channel in our DFT code, 2 runs (3 to 12 atoms): 22 to 28 s each on 16 vCPUs (AMD EPYC, Intel Xeon).", "melt, quench and vibrations of the glass with PET-MAD, 6 runs (100 atoms): 1,908 to 2,593 s each on 4 vCPUs (AMD EPYC).", "r²SCAN relaxation of the glass in our DFT code, 6 runs (100 atoms): 196 to 420 s each on 16 vCPUs (AMD EPYC).", "levels of the glass in our DFT code, once with HSE06 and twice with dielectric-dependent PBE0, 6 runs (100 atoms): 284 to 430 s each on 16 vCPUs (AMD EPYC, Intel Xeon).", "melt and quench of the film with PET-MAD, 16 runs (122 atoms): 1,305 to 2,441 s each on 4 vCPUs (AMD EPYC).", "relaxation of the sheet on the film with PET-MAD and D3, 16 runs (158 atoms): 362 to 677 s each on 4 vCPUs (AMD EPYC, Intel Xeon).", "r²SCAN+rVV10 relaxation of the stack in our DFT code, 16 runs (158 atoms): 66 to 183 s each on 16 vCPUs (AMD EPYC, Intel Xeon)."]}